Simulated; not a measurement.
{"series": "On chlorides, heavier halides and chlorinated surfaces, Al(CH₃)₃ hands one CH₃ to a metal atom, and leaves with one of the surface's halogen atoms", "what_changes": "the surface", "about": "These values are gathered from the members' own records, and the series may have further members that aren't given here. A pair of members is compared in the methods that have both. The methods disagree on it if two put it in opposite orders, each by more than any stated margin, and it's otherwise too close to tell if one is within that margin. Signs are counted likewise. A percentage is null where the mean size is within the margin. Agreement between methods doesn't show that they're right.", "quantities": [{"quantity": "the barrier from the lowest earlier minimum on the surface to the saddle, in eV", "methods_and_checks": ["A model of a step in thermal atomic layer etching. Materials and reagents are varied systematically, so this pair needn't be a known or workable etch. A star marks what is bound to the surface. Each gas is the one written molecule, though some would condense or form dimers, as those of Al and Ga do strongly. Plane-wave PAW DFT on slabs in the DFT code, with no zero-point terms. A learned potential proposed the structures, r²SCAN+rVV10 converged them, and any other method is a single point on those. This sort missed our check against the temperatures at which chlorosilanes begin to exchange Cl for F on fluoride powders, which tests only an order. Over 14 cases, the path's highest point over the free reagent in r²SCAN+rVV10 put 16 of 22 like pairs (73%) in the measured order, where the mark was 75% and chance gives 50%. No other reagent or sort of surface was tested. Si(CH₃)₄, which doesn't react, lay above SiCl₄ on 5 of the 5 fluorides that have both values, where the mark was 5 of 6. No single step's measured barrier was found. RPBE has no dispersion term, so can put a state that dispersion binds, as it does a large adsorbed molecule, far too high. The methods' agreement is therefore also counted without it. A search with twice the effort and another seed led DFT to a highest saddle or a product over 0.1 eV lower in 8 of 28 repeated cases (by up to 1.19 eV), and to another sort of outcome in 3. On bare oxides alone, it found a lower one in 4 of 7. "], "members": [{"member": "CoCl₂(10-14)", "note": "Cl* + Al(CH₃)₃ → CH₃* + AlCl(CH₃)₂. Al goes to a bridging Cl of the same Co atom. The Al–Cl bond is already made at the path's start, and its forming may have a barrier. In r²SCAN+rVV10 this path's own products lie 0.8 eV above the saddle. The gap all but closes on the way. HSE06-D3(BJ) is less sure here. Its own record lists a doubt.", "r²SCAN+rVV10": 0.91, "HSE06-D3(BJ)": 0.96, "rev-vdW-DF2": 0.51, "RPBE": 0.66}, {"member": "CoCl₂(10-14) with one added CoCl₂ unit", "note": "Cl* + Al(CH₃)₃ → CH₃* + AlCl(CH₃)₂. Al goes to a terminal Cl of the same Co atom. The Al–Cl bond is already made at the path's start, and its forming may have a barrier. In r²SCAN+rVV10 this path's own products lie 0.9 eV above the saddle. Only a part of the step has a saddle."}, {"member": "CuCl(110)", "note": "Cl* + Al(CH₃)₃ → CH₃* + AlCl(CH₃)₂. Al goes to a bridging Cl of the same Cu atom. The path rises with no saddle."}, {"member": "CuCl₂(001)", "note": "Cl* + Al(CH₃)₃ → CH₃* + AlCl(CH₃)₂. Al goes to a bridging Cl of the same Cu atom. The total spin changes on the way. The Al–Cl bond is already made at the path's start, and its forming may have a barrier. The gap all but closes on the way. HSE06-D3(BJ), RPBE and rev-vdW-DF2 are less sure here. Its own record lists a doubt.", "r²SCAN+rVV10": 0.96, "HSE06-D3(BJ)": 1.27, "rev-vdW-DF2": 0.6, "RPBE": 0.61}, {"member": "GaN(0001), with three Cl for every four top Ga atoms", "note": "Cl* + Al(CH₃)₃ → CH₃* + AlCl(CH₃)₂. Al goes to a terminal Cl that isn't bonded to that Ga atom. Its path's highest saddle is another motion's."}, {"member": "LaCl₃(10-10)", "note": "Cl* + Al(CH₃)₃ → CH₃* + AlCl(CH₃)₂. Al goes to a bridging Cl of the same La atom. In r²SCAN+rVV10 this path's own products lie 0.6 eV above the saddle.", "r²SCAN+rVV10": 1.44, "HSE06-D3(BJ)": 1.41, "rev-vdW-DF2": 1.41, "RPBE": 1.38, "ωB97M-V": 1.52}, {"member": "MgCl₂(10-14)", "note": "Cl* + Al(CH₃)₃ → CH₃* + AlCl(CH₃)₂. Al goes to a bridging Cl of the same Mg atom. No path was found."}, {"member": "NiCl₂(10-14)", "note": "Cl* + Al(CH₃)₃ → CH₃* + AlCl(CH₃)₂. Al goes to a bridging Cl of the same Ni atom. The gap all but closes on the way. The path rises with no saddle."}, {"member": "chlorinated monoclinic HfO₂(-111), with 9.2 Cl per nm²", "note": "Cl* + Al(CH₃)₃ → CH₃* + AlCl(CH₃)₂. Al goes to a bridging Cl of the same Hf atom. It's on the prepared surface, which can rebuild to a lower form. Its own record lists a doubt.", "r²SCAN+rVV10": 1.3, "HSE06-D3(BJ)": 1.29, "rev-vdW-DF2": 1.29, "RPBE": 1.52, "ωB97M-V": 1.38}, {"member": "δ-ZnCl₂(100)", "note": "Cl* + Al(CH₃)₃ → CH₃* + AlCl(CH₃)₂. Al goes to a bridging Cl of the same Zn atom. In r²SCAN+rVV10 this path's own products lie 0.5 eV above the saddle. Its own record lists a doubt.", "r²SCAN+rVV10": 0.39, "HSE06-D3(BJ)": 0.47, "rev-vdW-DF2": 0.38, "RPBE": 0.82, "ωB97M-V": 0.39}], "agreement": {"margin": 0.03, "all methods but RPBE": {"on_each_member's_sign": {"agree": 5, "disagree": 0}, "on_each_pair's_order": {"agree": 9, "disagree": 0, "too_close_to_tell": 1}}, "all methods": {"on_each_member's_sign": {"agree": 5, "disagree": 0}, "on_each_pair's_order": {"agree": 5, "disagree": 4, "too_close_to_tell": 1}}, "HSE06-D3(BJ) against r²SCAN+rVV10": {"on_each_member's_sign": {"agree": 5, "disagree": 0}, "on_each_pair's_order": {"agree": 9, "disagree": 0, "too_close_to_tell": 1}, "mean_difference": 0.08, "mean_absolute_difference_as_percent_of_the_mean_size": 9.6, "mean_absolute_difference_in_changes_between_members_as_percent_of_their_mean_size": 30.9}, "rev-vdW-DF2 against r²SCAN+rVV10": {"on_each_member's_sign": {"agree": 5, "disagree": 0}, "on_each_pair's_order": {"agree": 10, "disagree": 0}, "mean_difference": -0.162, "mean_absolute_difference_as_percent_of_the_mean_size": 16.2, "mean_absolute_difference_in_changes_between_members_as_percent_of_their_mean_size": 45.4}, "ωB97M-V against r²SCAN+rVV10": {"on_each_member's_sign": {"agree": 3, "disagree": 0}, "on_each_pair's_order": {"agree": 3, "disagree": 0}, "mean_difference": 0.0533, "mean_absolute_difference_as_percent_of_the_mean_size": 5.1, "mean_absolute_difference_in_changes_between_members_as_percent_of_their_mean_size": 7.6}, "RPBE against r²SCAN+rVV10": {"on_each_member's_sign": {"agree": 5, "disagree": 0}, "on_each_pair's_order": {"agree": 6, "disagree": 4}, "mean_difference": -0.002, "mean_absolute_difference_as_percent_of_the_mean_size": 26.2, "mean_absolute_difference_in_changes_between_members_as_percent_of_their_mean_size": 81.5}}}, {"quantity": "the largest rise on the whole way from the reactants to the products, any desorption included, in eV", "methods_and_checks": ["A model of a step in thermal atomic layer etching. Materials and reagents are varied systematically, so this pair needn't be a known or workable etch. A star marks what is bound to the surface. Each gas is the one written molecule, though some would condense or form dimers, as those of Al and Ga do strongly. Plane-wave PAW DFT on slabs in the DFT code, with no zero-point terms. A learned potential proposed the structures, r²SCAN+rVV10 converged them, and any other method is a single point on those. This sort missed our check against the temperatures at which chlorosilanes begin to exchange Cl for F on fluoride powders, which tests only an order. Over 14 cases, the path's highest point over the free reagent in r²SCAN+rVV10 put 16 of 22 like pairs (73%) in the measured order, where the mark was 75% and chance gives 50%. No other reagent or sort of surface was tested. Si(CH₃)₄, which doesn't react, lay above SiCl₄ on 5 of the 5 fluorides that have both values, where the mark was 5 of 6. No single step's measured barrier was found. RPBE has no dispersion term, so can put a state that dispersion binds, as it does a large adsorbed molecule, far too high. The methods' agreement is therefore also counted without it. A search with twice the effort and another seed led DFT to a highest saddle or a product over 0.1 eV lower in 8 of 28 repeated cases (by up to 1.19 eV), and to another sort of outcome in 3. On bare oxides alone, it found a lower one in 4 of 7. "], "members": [{"member": "CoCl₂(10-14)", "note": "Cl* + Al(CH₃)₃ → CH₃* + AlCl(CH₃)₂. Al goes to a bridging Cl of the same Co atom. The Al–Cl bond is already made at the path's start, and its forming may have a barrier. In r²SCAN+rVV10 this path's own products lie 0.8 eV above the saddle. The gap all but closes on the way. HSE06-D3(BJ) is less sure here. Its own record lists a doubt.", "r²SCAN+rVV10": 1.71, "HSE06-D3(BJ)": 1.8, "rev-vdW-DF2": 1.63, "RPBE": 0.85}, {"member": "CoCl₂(10-14) with one added CoCl₂ unit", "note": "Cl* + Al(CH₃)₃ → CH₃* + AlCl(CH₃)₂. Al goes to a terminal Cl of the same Co atom. The Al–Cl bond is already made at the path's start, and its forming may have a barrier. In r²SCAN+rVV10 this path's own products lie 0.9 eV above the saddle. Only a part of the step has a saddle, so this path may rise further. Its starting surface lies 0.1 eV above its lowest form. HSE06-D3(BJ) is less sure here.", "r²SCAN+rVV10": 1.49, "HSE06-D3(BJ)": 1.63, "rev-vdW-DF2": 1.19, "RPBE": 0.6}, {"member": "CuCl(110)", "note": "Cl* + Al(CH₃)₃ → CH₃* + AlCl(CH₃)₂. Al goes to a bridging Cl of the same Cu atom. Its path ends far above the lowest product."}, {"member": "CuCl₂(001)", "note": "Cl* + Al(CH₃)₃ → CH₃* + AlCl(CH₃)₂. Al goes to a bridging Cl of the same Cu atom. The total spin changes on the way. The Al–Cl bond is already made at the path's start, and its forming may have a barrier. The gap all but closes on the way. HSE06-D3(BJ), RPBE and rev-vdW-DF2 are less sure here. Its own record lists a doubt.", "r²SCAN+rVV10": 0.96, "HSE06-D3(BJ)": 1.27, "rev-vdW-DF2": 0.6, "RPBE": 0.84}, {"member": "GaN(0001), with three Cl for every four top Ga atoms", "note": "Cl* + Al(CH₃)₃ → CH₃* + AlCl(CH₃)₂. Al goes to a terminal Cl that isn't bonded to that Ga atom. Its path's highest saddle is another motion's."}, {"member": "LaCl₃(10-10)", "note": "Cl* + Al(CH₃)₃ → CH₃* + AlCl(CH₃)₂. Al goes to a bridging Cl of the same La atom. In r²SCAN+rVV10 this path's own products lie 0.6 eV above the saddle.", "r²SCAN+rVV10": 2.0, "HSE06-D3(BJ)": 2.08, "rev-vdW-DF2": 1.81, "RPBE": 1.52, "ωB97M-V": 2.09}, {"member": "MgCl₂(10-14)", "note": "Cl* + Al(CH₃)₃ → CH₃* + AlCl(CH₃)₂. Al goes to a bridging Cl of the same Mg atom. No path was found."}, {"member": "NiCl₂(10-14)", "note": "Cl* + Al(CH₃)₃ → CH₃* + AlCl(CH₃)₂. Al goes to a bridging Cl of the same Ni atom. The gap all but closes on the way. Its path ends far above the lowest product."}, {"member": "chlorinated monoclinic HfO₂(-111), with 9.2 Cl per nm²", "note": "Cl* + Al(CH₃)₃ → CH₃* + AlCl(CH₃)₂. Al goes to a bridging Cl of the same Hf atom. It's on the prepared surface, which can rebuild to a lower form. Its own record lists a doubt.", "r²SCAN+rVV10": 1.3, "HSE06-D3(BJ)": 1.29, "rev-vdW-DF2": 1.29, "RPBE": 1.65, "ωB97M-V": 1.38}, {"member": "δ-ZnCl₂(100)", "note": "Cl* + Al(CH₃)₃ → CH₃* + AlCl(CH₃)₂. Al goes to a bridging Cl of the same Zn atom. In r²SCAN+rVV10 this path's own products lie 0.5 eV above the saddle. Its rise runs up to a product that has a lower form."}], "agreement": {"margin": 0.03, "all methods but RPBE": {"on_each_member's_sign": {"agree": 5, "disagree": 0}, "on_each_pair's_order": {"agree": 8, "disagree": 1, "too_close_to_tell": 1}}, "all methods": {"on_each_member's_sign": {"agree": 5, "disagree": 0}, "on_each_pair's_order": {"agree": 4, "disagree": 4, "too_close_to_tell": 2}}, "HSE06-D3(BJ) against r²SCAN+rVV10": {"on_each_member's_sign": {"agree": 5, "disagree": 0}, "on_each_pair's_order": {"agree": 9, "disagree": 0, "too_close_to_tell": 1}, "mean_difference": 0.122, "mean_absolute_difference_as_percent_of_the_mean_size": 8.4, "mean_absolute_difference_in_changes_between_members_as_percent_of_their_mean_size": 28.1}, "rev-vdW-DF2 against r²SCAN+rVV10": {"on_each_member's_sign": {"agree": 5, "disagree": 0}, "on_each_pair's_order": {"agree": 9, "disagree": 1}, "mean_difference": -0.188, "mean_absolute_difference_as_percent_of_the_mean_size": 12.6, "mean_absolute_difference_in_changes_between_members_as_percent_of_their_mean_size": 36.9}, "ωB97M-V against r²SCAN+rVV10": {"on_each_member's_sign": {"agree": 2, "disagree": 0}, "on_each_pair's_order": {"agree": 1, "disagree": 0}, "mean_difference": 0.085, "mean_absolute_difference_as_percent_of_the_mean_size": 5.2, "mean_absolute_difference_in_changes_between_members_as_percent_of_their_mean_size": 1.4}, "RPBE against r²SCAN+rVV10": {"on_each_member's_sign": {"agree": 5, "disagree": 0}, "on_each_pair's_order": {"agree": 5, "disagree": 4, "too_close_to_tell": 1}, "mean_difference": -0.4, "mean_absolute_difference_as_percent_of_the_mean_size": 36.2, "mean_absolute_difference_in_changes_between_members_as_percent_of_their_mean_size": 129.3}}}, {"quantity": "the saddle's energy from the gas, in eV", "methods_and_checks": ["A model of a step in thermal atomic layer etching. Materials and reagents are varied systematically, so this pair needn't be a known or workable etch. A star marks what is bound to the surface. Each gas is the one written molecule, though some would condense or form dimers, as those of Al and Ga do strongly. Plane-wave PAW DFT on slabs in the DFT code, with no zero-point terms. A learned potential proposed the structures, r²SCAN+rVV10 converged them, and any other method is a single point on those. This sort missed our check against the temperatures at which chlorosilanes begin to exchange Cl for F on fluoride powders, which tests only an order. Over 14 cases, the path's highest point over the free reagent in r²SCAN+rVV10 put 16 of 22 like pairs (73%) in the measured order, where the mark was 75% and chance gives 50%. No other reagent or sort of surface was tested. Si(CH₃)₄, which doesn't react, lay above SiCl₄ on 5 of the 5 fluorides that have both values, where the mark was 5 of 6. No single step's measured barrier was found. RPBE has no dispersion term, so can put a state that dispersion binds, as it does a large adsorbed molecule, far too high. The methods' agreement is therefore also counted without it. A search with twice the effort and another seed led DFT to a highest saddle or a product over 0.1 eV lower in 8 of 28 repeated cases (by up to 1.19 eV), and to another sort of outcome in 3. On bare oxides alone, it found a lower one in 4 of 7. "], "members": [{"member": "CoCl₂(10-14)", "note": "Cl* + Al(CH₃)₃ → CH₃* + AlCl(CH₃)₂. Al goes to a bridging Cl of the same Co atom. The Al–Cl bond is already made at the path's start, and its forming may have a barrier. In r²SCAN+rVV10 this path's own products lie 0.8 eV above the saddle. The gap all but closes on the way. HSE06-D3(BJ) is less sure here. Its own record lists a doubt.", "r²SCAN+rVV10": -0.17, "HSE06-D3(BJ)": -0.08, "rev-vdW-DF2": -0.34, "RPBE": 0.85}, {"member": "CoCl₂(10-14) with one added CoCl₂ unit", "note": "Cl* + Al(CH₃)₃ → CH₃* + AlCl(CH₃)₂. Al goes to a terminal Cl of the same Co atom. The Al–Cl bond is already made at the path's start, and its forming may have a barrier. In r²SCAN+rVV10 this path's own products lie 0.9 eV above the saddle. Only a part of the step has a saddle."}, {"member": "CuCl(110)", "note": "Cl* + Al(CH₃)₃ → CH₃* + AlCl(CH₃)₂. Al goes to a bridging Cl of the same Cu atom. The path rises with no saddle."}, {"member": "CuCl₂(001)", "note": "Cl* + Al(CH₃)₃ → CH₃* + AlCl(CH₃)₂. Al goes to a bridging Cl of the same Cu atom. The total spin changes on the way. The Al–Cl bond is already made at the path's start, and its forming may have a barrier. The gap all but closes on the way. HSE06-D3(BJ), RPBE and rev-vdW-DF2 are less sure here. Its own record lists a doubt.", "r²SCAN+rVV10": 0.47, "HSE06-D3(BJ)": 0.75, "rev-vdW-DF2": 0.06, "RPBE": 0.84}, {"member": "GaN(0001), with three Cl for every four top Ga atoms", "note": "Cl* + Al(CH₃)₃ → CH₃* + AlCl(CH₃)₂. Al goes to a terminal Cl that isn't bonded to that Ga atom. Its path's highest saddle is another motion's."}, {"member": "LaCl₃(10-10)", "note": "Cl* + Al(CH₃)₃ → CH₃* + AlCl(CH₃)₂. Al goes to a bridging Cl of the same La atom. In r²SCAN+rVV10 this path's own products lie 0.6 eV above the saddle.", "r²SCAN+rVV10": 0.44, "HSE06-D3(BJ)": 0.38, "rev-vdW-DF2": 0.59, "RPBE": 1.52, "ωB97M-V": 0.48}, {"member": "MgCl₂(10-14)", "note": "Cl* + Al(CH₃)₃ → CH₃* + AlCl(CH₃)₂. Al goes to a bridging Cl of the same Mg atom. No path was found."}, {"member": "NiCl₂(10-14)", "note": "Cl* + Al(CH₃)₃ → CH₃* + AlCl(CH₃)₂. Al goes to a bridging Cl of the same Ni atom. The gap all but closes on the way. The path rises with no saddle."}, {"member": "chlorinated monoclinic HfO₂(-111), with 9.2 Cl per nm²", "note": "Cl* + Al(CH₃)₃ → CH₃* + AlCl(CH₃)₂. Al goes to a bridging Cl of the same Hf atom. It's on the prepared surface, which can rebuild to a lower form. Its own record lists a doubt.", "r²SCAN+rVV10": 0.7, "HSE06-D3(BJ)": 0.55, "rev-vdW-DF2": 0.76, "RPBE": 1.65, "ωB97M-V": 0.73}, {"member": "δ-ZnCl₂(100)", "note": "Cl* + Al(CH₃)₃ → CH₃* + AlCl(CH₃)₂. Al goes to a bridging Cl of the same Zn atom. In r²SCAN+rVV10 this path's own products lie 0.5 eV above the saddle. Its own record lists a doubt.", "r²SCAN+rVV10": -0.1, "HSE06-D3(BJ)": -0.1, "rev-vdW-DF2": -0.06, "RPBE": 1.03, "ωB97M-V": -0.14}], "agreement": {"margin": 0.03, "all methods but RPBE": {"on_each_member's_sign": {"agree": 5, "disagree": 0}, "on_each_pair's_order": {"agree": 7, "disagree": 2, "too_close_to_tell": 1}}, "all methods": {"on_each_member's_sign": {"agree": 3, "disagree": 2}, "on_each_pair's_order": {"agree": 5, "disagree": 3, "too_close_to_tell": 2}}, "HSE06-D3(BJ) against r²SCAN+rVV10": {"on_each_member's_sign": {"agree": 5, "disagree": 0}, "on_each_pair's_order": {"agree": 7, "disagree": 1, "too_close_to_tell": 2}, "mean_difference": 0.032, "mean_absolute_difference_as_percent_of_the_mean_size": 30.9, "mean_absolute_difference_in_changes_between_members_as_percent_of_their_mean_size": 43.7}, "rev-vdW-DF2 against r²SCAN+rVV10": {"on_each_member's_sign": {"agree": 5, "disagree": 0}, "on_each_pair's_order": {"agree": 9, "disagree": 0, "too_close_to_tell": 1}, "mean_difference": -0.066, "mean_absolute_difference_as_percent_of_the_mean_size": 44.1, "mean_absolute_difference_in_changes_between_members_as_percent_of_their_mean_size": 58.4}, "ωB97M-V against r²SCAN+rVV10": {"on_each_member's_sign": {"agree": 3, "disagree": 0}, "on_each_pair's_order": {"agree": 3, "disagree": 0}, "mean_difference": 0.01, "mean_absolute_difference_as_percent_of_the_mean_size": 8.9, "mean_absolute_difference_in_changes_between_members_as_percent_of_their_mean_size": 10.0}, "RPBE against r²SCAN+rVV10": {"on_each_member's_sign": {"agree": 3, "disagree": 2}, "on_each_pair's_order": {"agree": 7, "disagree": 1, "too_close_to_tell": 2}, "mean_difference": 0.91, "mean_absolute_difference_as_percent_of_the_mean_size": 242.0, "mean_absolute_difference_in_changes_between_members_as_percent_of_their_mean_size": 71.4}}}, {"quantity": "the adsorption energy, in eV"}, {"quantity": "the reaction energy, in eV"}]}